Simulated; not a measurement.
{"capacitor": "A film of polar (Pca2₁) Hf₀.₅Zr₀.₅O₂ (001), 8 cation planes thick, at the polar bulk's lattice, between Ti-ended TiN(111) electrodes, with Hf in place of all the outermost cations at the top face", "model": "It's a periodic stack at 0 K, which starts as one domain with abrupt, coherent interfaces, though the search may move their outermost anions. One slab of the electrode joins the film's top to the next image's bottom, which shorts the capacitor. The cell's area is 79.2 Å², each plane has 6 of the film's cations, and the electrodes are strained onto it. The alloy is one ordered arrangement, with the same composition in every layer, so its gap can differ from a random alloy's. Unless a change is named, the film starts stoichiometric, with each face ending in half of a plane of O, one for each outermost cation. Polarisation is counted from the cubic fluorite's, with every O kept between its two planes of cations.", "method": "Plane-wave PAW DFT in VASP 6.6.1 at 520 eV, with 2 irreducible k-points, Gaussian smearing of 0.15 eV and no spin. For each face the learned potential PET-MAD proposed structures, from a basin-hopping search of the registry and the outermost atoms' places, at one orientation of the electrode. Where it found several low ones, they were ranked by three DFT steps each, in a film of 6 cation planes whose middle was held as in the bulk. The whole stack's atoms and its third cell vector were then relaxed in r²SCAN+rVV10, with PET-MAD proposing the steps. Every other method is a single point on that structure. A barrier is the distance from the Fermi level to the film's band edge, extrapolated to its outermost cations along the straight line of the electrostatic potential at its middle's atoms, whose slope is the field. In a polar (001) fluorite that line is fitted with a tail from each face, which falls to 31% a plane, so its field is the one that the middle would have without the faces' distortions. r²SCAN+rVV10's edges are those of a crystal that repeats the film's middle, on a Γ-centred mesh and without spin–orbit coupling. Each other method's edges are those, moved by its difference from r²SCAN+rVV10 in the bulk. r²SCAN+rVV10, PBEsol, LDA and RPBE, whose gaps are too small, are each self-consistent in the whole stack, as is TASK, whose gap is wider. The values with HSE06's edges keep r²SCAN+rVV10's potential and Fermi level in the stack. The polarisation is the Berry phase of the crystal that repeats the middle, and the displacement field adds the electrons' response to the film's field, by PBEsol's optical permittivity. A layer's offset is null where it lacks a fifth or more of the bulk's anions. A contact is a pair within 1.2 times the sum of its covalent radii, and isn't a bond where anions lie between two metals.", "known_errors": "These ideal interfaces miss our marks against measured ones, which are rough, oxidised and full of defects. Our 52 barriers with HSE06's edges are a mean of 0.6 eV (28%) off, counting three that we couldn't calculate as wholly wrong, and their changes between electrodes 0.47 eV (94%), with 71% of signs right. In GaN the Fermi level always came out too near the valence band, by up to 1.2 eV. In our own tests, HSE06 in the whole stack differed from its edges alone by a mean of 0.15 eV, and by up to 0.7 (25%). An electrode twice as thick moved two stacks' barriers by up to 0.07 eV (3%), and Quantum ESPRESSO matched VASP's PBEsol barriers to a mean of 0.01 eV (under 1%). The barriers' changes on switching also miss our mark. Eight are a mean of 0.7 eV (130%) from measured ones, which is worse than guessing no change. SrRuO₃'s screening length on BaTiO₃ is 2.1 and 3.4 times two measured ones. An electrode twice as thick moved two stacks' changes by 0.05 eV (14 and 10%). The four built-in voltages that we checked against measurements were a mean of 1.3 V (about 190%) off, and two had the wrong sign. These energies have no measured values to be checked against. Faces of nearly the same energy can have very different barriers, and the search can miss a lower one. Between HfO₂, Hf₀.₅Zr₀.₅O₂ and ZrO₂ on one electrode, beyond the usual shift between those films, 30% of the barriers differed by over 0.25 eV (14% of their mean), and the worst by 2.5 eV, which can reverse the change on switching. So such a difference may come from the face that was found, and not from the film or electrode.", "numerical_checks": {"polarised_upwards": "The relaxation took 10 DFT points, and left a largest force of 0.026 eV/Å. With the faces' tails fitted, r²SCAN+rVV10's voltage across the film, as the top's barrier less the bottom's, is 0.08 V, where a plain line gives -0.10. A single point with spin ended with moments of up to 0.26 µB, on Ti, and an energy 0.057 eV a cell lower. A finer k-mesh moves PBEsol's barriers by up to 0.015 eV (0.4% of its gap), and the voltage across the film from 0.117 to 0.108 V (by 7%). Spin moves r²SCAN+rVV10's barriers by up to 0.022 eV (0.5% of its gap), and the voltage across the film from 0.081 to 0.111 V (by 37%).", "polarised_downwards": "The relaxation took 12 DFT points, and left a largest force of 0.040 eV/Å. With the faces' tails fitted, r²SCAN+rVV10's voltage across the film, as the top's barrier less the bottom's, is 0.45 V, where a plain line gives 0.24. A single point with spin ended with moments of up to 0.28 µB, on Ti, and an energy 0.085 eV a cell lower. A finer k-mesh moves PBEsol's barriers by up to 0.009 eV (0.2% of its gap), and the voltage across the film from 0.372 to 0.360 V (by 3%). Spin moves r²SCAN+rVV10's barriers by up to 0.037 eV (0.8% of its gap), and the voltage across the film from 0.447 to 0.415 V (by 7%)."}, "the_film's_bulk": {"lattice": "stress-free", "atoms_in_its_cell": 12, "that_cell's_r²SCAN+rVV10_edges_A": [5.245, 5.035, 5.057], "angles_deg": [90.0, 90.0, 90.0], "gaps_eV": {"r²SCAN+rVV10": 4.59, "PBEsol": 4.03, "LDA": 3.97, "RPBE": 4.14, "TASK": 5.33, "HSE06": 5.75}, "the_polar_phase's_r²SCAN+rVV10_polarisation_across_the_film_uC_per_cm2": 54.7, "its_PBEsol_optical_permittivity": 5.22}, "the_electrodes": {"crystal": "rock-salt TiN", "face": "Ti-ended TiN(111)", "r²SCAN+rVV10_bulk_a_b_c_A": [4.222, 4.222, 4.222], "principal_strains_to_fit_the_film_percent": [1.4, 1.2], "atomic_planes": 7, "atoms_in_its_first_plane": {"Ti": 10}}, "on_switching": {"about": "Each polarity has its own lowest interfaces, so these include any change in their bonding or registry, which a real electrode may not follow. The effective screening length is ε₀ times the barrier's change over the displacement field's, and is negative where that bonding outweighs the imperfect screening.", "the_bottom_electrode": {"electron_barrier_with_the_polarisation_pointing_away_less_towards_it_eV": {"r²SCAN+rVV10": 0.52, "PBEsol": 0.43, "LDA": 0.41, "RPBE": 0.47, "TASK": 0.66, "the_methods_agree_in_sign": "yes", "PBEsol_on_a_finer_k-mesh": 0.42, "r²SCAN+rVV10_with_spin": 0.5}, "r²SCAN+rVV10_effective_screening_length_A": 0.044}, "the_top_electrode": {"electron_barrier_with_the_polarisation_pointing_away_less_towards_it_eV": {"r²SCAN+rVV10": -0.15, "PBEsol": -0.17, "LDA": -0.18, "RPBE": -0.17, "TASK": -0.16, "the_methods_agree_in_sign": "yes", "PBEsol_on_a_finer_k-mesh": -0.17, "r²SCAN+rVV10_with_spin": -0.2}, "r²SCAN+rVV10_effective_screening_length_A": -0.013}, "built-in_voltage_as_the_top's_electron_barrier_less_the_bottom's_interpolated_to_no_displacement_field_V": {"r²SCAN+rVV10": 0.27, "PBEsol": 0.25, "LDA": 0.25, "RPBE": 0.25, "TASK": 0.3, "the_methods_agree_in_sign": "yes"}, "mean_of_the_two_electron_barriers_upwards_less_downwards_eV": {"r²SCAN+rVV10": 0.34, "PBEsol": 0.3, "LDA": 0.3, "RPBE": 0.32, "TASK": 0.41, "the_methods_agree_in_sign": "yes"}, "energy_polarised_upwards_less_downwards_J_per_m2": {"r²SCAN+rVV10": 0.13, "PBEsol": 0.2, "LDA": 0.29, "RPBE": 0.02, "the_methods_agree_in_sign": "too close to tell", "PBEsol_on_a_finer_k-mesh": 0.21, "r²SCAN+rVV10_with_spin": 0.14}, "r²SCAN+rVV10_voltage_on_the_top_electrode_that_would_make_both_equally_stable_to_first_order_V": -0.12}, "what_the_change_does": {"about": "These are against the same capacitor with no change. The changed face was searched afresh, so they include any change in its reconstruction or registry, which can outweigh a small change's own effect.", "without_the_change": "It stays polar, with 90% of the bulk's polarisation across its middle, though at a face it became distorted.", "polarised_upwards": {"outcome": "It stays polar, with 100% of the bulk's polarisation across its middle.", "shift_of_the_top's_electron_barrier_eV": {"the_methods_agree_in_sign": "yes"}}, "polarised_downwards": {"outcome": "It stays polar, with 93% of the bulk's polarisation across its middle, though at a face it became distorted.", "shift_of_the_top's_electron_barrier_eV": {"r²SCAN+rVV10": -0.09, "PBEsol": -0.09, "LDA": -0.08, "RPBE": -0.1, "TASK": -0.11, "the_methods_agree_in_sign": "yes"}}}, "polarised_upwards": {"outcome": "It stays polar, with 100% of the bulk's polarisation across its middle.", "between_the_outermost_cation_planes_A": 17.58, "barriers_at_the_bottom_and_top_eV": {"HSE06's edges on r²SCAN+rVV10's line-up": {"for_electrons": [1.33, 1.41], "for_holes": [4.46, 4.38]}, "r²SCAN+rVV10": {"for_electrons": [0.91, 0.99], "for_holes": [3.72, 3.64]}, "PBEsol": {"for_electrons": [0.75, 0.87], "for_holes": [3.31, 3.19]}, "LDA": {"for_electrons": [0.72, 0.85], "for_holes": [3.29, 3.16]}, "RPBE": {"for_electrons": [0.8, 0.89], "for_holes": [3.38, 3.29]}, "TASK": {"for_electrons": [1.15, 1.19], "for_holes": [4.21, 4.17]}, "PBEsol_on_a_finer_k-mesh": {"for_electrons": [0.75, 0.85], "for_holes": [3.32, 3.21]}, "r²SCAN+rVV10_with_spin": {"for_electrons": [0.89, 1.0], "for_holes": [3.74, 3.63]}}, "upward_field_in_the_film_MV_per_cm": {"r²SCAN+rVV10": 0.5, "PBEsol": 0.7, "LDA": 0.7, "RPBE": 0.5, "TASK": 0.2}, "r²SCAN+rVV10_in_the_middle": {"upward_polarisation_of_its_structure_at_no_field_uC_per_cm2": 54.5, "upward_displacement_field_uC_per_cm2": 54.7, "strain_across_the_film_percent": -0.2}, "r²SCAN+rVV10_cation_planes_from_the_bottom": {"height_A": [0.0, 2.49, 5.02, 7.55, 10.08, 12.6, 15.13, 17.58], "cations'_offset_above_their_layer's_anions_A": [null, 0.28, 0.29, 0.29, 0.29, 0.29, 0.29, null], "that_offset_in_the_bulk_A": [0.29, 0.29, 0.29, 0.29, 0.29, 0.29, 0.29, 0.29], "states_at_the_Fermi_level_per_eV_and_cation": [0.21, 0.011, 0.0014, 0.00013, 0.00015, 0.0017, 0.017, 0.25], "cations'_mean_Bader_charge_e": [2.21, 2.67, 2.67, 2.67, 2.67, 2.67, 2.65, 1.97]}, "r²SCAN+rVV10_interfaces": {"bottom": {"outermost_cations_to_the_electrode's_first_plane_A": 2.78, "that_plane's_buckling_A": 0.17, "outermost_non-metals'_heights_beyond_those_cations_A": {"O": [1.4, 1.45, 1.5, 1.51, 1.67, 1.68]}, "contacts_from_the_film_to_the_electrode": [{"pair": "O–Ti", "per_nm2": 22.7, "shortest_and_mean_A": [2.07, 2.16]}, {"pair": "Zr–Ti", "per_nm2": 13.9, "shortest_and_mean_A": [2.91, 3.47]}, {"pair": "Hf–Ti", "per_nm2": 12.6, "shortest_and_mean_A": [2.94, 3.4]}], "Bader_charge_of_the_electrode's_nearer_half_e_per_nm2": 6.16, "outermost_non-metals'_mean_Bader_charges_e": {"O": -1.4}, "search": "PET-MAD relaxed 192 structures, and DFT tried 4. In J/m² over the chosen one they had 0.05, 0.00, 0.08, 0.08 in r²SCAN+rVV10, roughly, and -0.01, 0.00, 0.02, 0.09 on PET-MAD."}, "top": {"outermost_cations_to_the_electrode's_first_plane_A": 2.63, "that_plane's_buckling_A": 0.21, "outermost_non-metals'_heights_beyond_those_cations_A": {"O": [0.56, 0.57, 0.61, 0.62, 1.18, 1.18]}, "contacts_from_the_film_to_the_electrode": [{"pair": "O–Ti", "per_nm2": 10.1, "shortest_and_mean_A": [1.96, 2.05]}, {"pair": "Hf–Ti", "per_nm2": 30.3, "shortest_and_mean_A": [2.82, 3.39]}], "Bader_charge_of_the_electrode's_nearer_half_e_per_nm2": 3.51, "outermost_non-metals'_mean_Bader_charges_e": {"O": -1.35}, "search": "PET-MAD relaxed 192 structures, and DFT tried 4. In J/m² over the chosen one they had 0.14, 0.13, 0.10, 0.00 in r²SCAN+rVV10, roughly, and -0.28, -0.27, -0.26, 0.00 on PET-MAD."}}, "r²SCAN+rVV10_structure": {"formula": "O96Hf27Zr21Ti40N30", "cell_A": [[5.245, 0.0, 0.0], [0.005, 15.105, 0.0], [-2.136, -1.535, 30.096]], "only_these_atoms_are_printed": "those from 0.7 Å inside the outermost cations' planes to 3.7 Å outside", "atoms_x_y_z_A": "Ti 3.37 11.99 -2.87; Ti 0.77 10.48 -2.85; Ti 0.70 13.52 -2.83; Ti 0.73 4.48 -2.79; Ti 3.39 2.88 -2.77; Ti 3.24 15.01 -2.77; Ti 0.64 1.44 -2.75; Ti 3.29 8.99 -2.73; Ti 3.34 5.95 -2.73; Ti 0.73 7.46 -2.70; O 1.66 12.03 -1.68; O 4.29 10.57 -1.67; O 4.20 1.29 -1.51; O 1.42 14.95 -1.50; O 4.09 13.54 -1.45; O 1.42 9.06 -1.40; Hf 5.07 14.99 -0.06; Zr 2.53 2.43 -0.02; Zr 2.50 7.51 -0.02; Hf 5.15 4.93 0.00; Hf 5.18 9.87 0.04; Zr 2.56 12.53 0.08; O 3.45 5.88 0.69; Hf 5.08 2.21 17.34; Hf 2.44 5.12 17.35; Hf 0.20 12.55 17.64; Hf 2.82 9.89 17.64; Hf 0.03 7.60 17.76; Hf 2.66 14.84 17.77; O 4.01 6.08 18.14; O 1.41 1.27 18.15; O 3.80 11.57 18.19; O 1.18 10.87 18.20; O 1.32 6.08 18.76; O 3.96 1.25 18.77; Ti 1.15 10.42 20.11; Ti 3.77 12.02 20.11; Ti 3.83 5.94 20.14; Ti 1.20 1.38 20.14; Ti 1.20 4.46 20.20; Ti 3.82 2.87 20.20; Ti 3.81 8.90 20.28; Ti 1.19 13.55 20.28; Ti 1.23 7.43 20.32; Ti 3.85 15.00 20.32; N 2.04 11.97 21.27; N 4.67 10.47 21.27"}}, "polarised_downwards": {"outcome": "It stays polar, with 93% of the bulk's polarisation across its middle, though at a face it became distorted.", "between_the_outermost_cation_planes_A": 17.44, "barriers_at_the_bottom_and_top_eV": {"HSE06's edges on r²SCAN+rVV10's line-up": {"for_electrons": [0.81, 1.26], "for_holes": [4.93, 4.48]}, "r²SCAN+rVV10": {"for_electrons": [0.39, 0.84], "for_holes": [4.19, 3.75]}, "PBEsol": {"for_electrons": [0.32, 0.69], "for_holes": [3.69, 3.32]}, "LDA": {"for_electrons": [0.31, 0.67], "for_holes": [3.65, 3.29]}, "RPBE": {"for_electrons": [0.33, 0.72], "for_holes": [3.8, 3.41]}, "TASK": {"for_electrons": [0.49, 1.03], "for_holes": [4.82, 4.28]}, "PBEsol_on_a_finer_k-mesh": {"for_electrons": [0.33, 0.69], "for_holes": [3.69, 3.33]}, "r²SCAN+rVV10_with_spin": {"for_electrons": [0.38, 0.8], "for_holes": [4.2, 3.78]}}, "upward_field_in_the_film_MV_per_cm": {"r²SCAN+rVV10": 2.6, "PBEsol": 2.1, "LDA": 2.1, "RPBE": 2.3, "TASK": 3.1}, "r²SCAN+rVV10_in_the_middle": {"upward_polarisation_of_its_structure_at_no_field_uC_per_cm2": -50.9, "upward_displacement_field_uC_per_cm2": -49.7, "strain_across_the_film_percent": 0.2}, "r²SCAN+rVV10_cation_planes_from_the_bottom": {"height_A": [0.0, 2.31, 4.82, 7.35, 9.89, 12.42, 14.95, 17.44], "cations'_offset_above_their_layer's_anions_A": [null, -0.18, -0.27, -0.27, -0.27, -0.27, -0.26, null], "that_offset_in_the_bulk_A": [-0.29, -0.29, -0.29, -0.29, -0.29, -0.29, -0.29, -0.29], "states_at_the_Fermi_level_per_eV_and_cation": [0.34, 0.069, 0.019, 0.0016, 0.00036, 0.0016, 0.013, 0.2], "nearest_phase_of_each_pair_of_neighbouring_layers": ["distorted", "polar downwards", "polar downwards", "polar downwards", "polar downwards", "polar downwards", "polar downwards"], "cations'_mean_Bader_charge_e": [1.96, 2.54, 2.63, 2.67, 2.67, 2.67, 2.67, 2.19]}, "r²SCAN+rVV10_interfaces": {"bottom": {"outermost_cations_to_the_electrode's_first_plane_A": 2.63, "that_plane's_buckling_A": 0.19, "outermost_non-metals'_heights_beyond_those_cations_A": {"O": [1.25, 1.26, 1.27, 1.28, 1.44, 1.53]}, "contacts_from_the_film_to_the_electrode": [{"pair": "O–Ti", "per_nm2": 22.7, "shortest_and_mean_A": [2.09, 2.19]}, {"pair": "Hf–Ti", "per_nm2": 12.6, "shortest_and_mean_A": [2.86, 3.27]}, {"pair": "Zr–Ti", "per_nm2": 13.9, "shortest_and_mean_A": [2.88, 3.36]}], "the_film_is_reconstructed_here": "Its atoms under the outermost cations lie up to 0.9 Å from the bulk's sites.", "Bader_charge_of_the_electrode's_nearer_half_e_per_nm2": 5.91, "outermost_non-metals'_mean_Bader_charges_e": {"O": -1.41}, "search": "PET-MAD relaxed 192 structures, and DFT tried 4. In J/m² over the chosen one they had 0.00, 0.08, 0.08, 0.11 in r²SCAN+rVV10, roughly, and 0.00, 0.01, 0.04, 0.08 on PET-MAD."}, "top": {"outermost_cations_to_the_electrode's_first_plane_A": 2.76, "that_plane's_buckling_A": 0.18, "outermost_non-metals'_heights_beyond_those_cations_A": {"O": [1.38, 1.38, 1.44, 1.46, 1.63, 1.64]}, "contacts_from_the_film_to_the_electrode": [{"pair": "O–Ti", "per_nm2": 22.7, "shortest_and_mean_A": [2.07, 2.16]}, {"pair": "Hf–Ti", "per_nm2": 26.5, "shortest_and_mean_A": [2.89, 3.42]}], "Bader_charge_of_the_electrode's_nearer_half_e_per_nm2": 6.17, "outermost_non-metals'_mean_Bader_charges_e": {"O": -1.41}, "search": "PET-MAD relaxed 192 structures, and DFT tried 4. In J/m² over the chosen one they had 0.01, 0.04, 0.00, 0.06 in r²SCAN+rVV10, roughly, and -0.03, -0.01, 0.00, 0.09 on PET-MAD."}}, "r²SCAN+rVV10_structure": {"formula": "O96Hf27Zr21Ti40N30", "cell_A": [[5.245, 0.0, 0.0], [0.005, 15.105, 0.0], [-1.761, -7.044, 29.913]], "only_these_atoms_are_printed": "those from 0.7 Å inside the outermost cations' planes to 3.7 Å outside", "atoms_x_y_z_A": "N 2.79 7.61 -3.70; N 0.14 9.14 -3.70; Ti 3.66 0.10 -2.73; Ti 1.02 1.61 -2.69; Ti 1.04 13.67 -2.66; Ti 1.05 7.65 -2.65; Ti 3.58 3.13 -2.65; Ti 3.69 6.08 -2.64; Ti 0.97 4.66 -2.59; Ti 3.64 9.10 -2.58; Ti 3.54 12.15 -2.57; Ti 0.99 10.65 -2.53; O 1.90 0.09 -1.53; O 4.49 1.61 -1.44; O 4.38 13.87 -1.28; O 1.80 3.19 -1.27; O 1.85 12.18 -1.26; O 4.46 4.44 -1.25; Zr 2.67 5.09 -0.13; Zr 2.66 10.18 -0.04; Hf 0.12 12.52 -0.03; Hf 0.13 2.84 0.00; Hf 0.03 7.82 0.02; Zr 3.00 0.00 0.18; Hf 5.24 10.21 17.37; Hf 2.66 7.54 17.37; Hf 0.05 0.14 17.44; Hf 0.17 5.13 17.48; Hf 2.71 2.65 17.48; Hf 2.72 12.63 17.49; O 3.78 11.15 18.81; O 1.17 6.65 18.81; O 0.99 3.68 18.87; O 1.14 12.55 18.90; O 3.55 8.19 19.07; O 0.92 9.65 19.08; Ti 4.61 12.71 20.10; Ti 1.86 14.17 20.15; Ti 4.56 3.59 20.15; Ti 1.91 5.08 20.17; Ti 1.82 2.16 20.18; Ti 4.54 6.64 20.19; Ti 4.46 0.57 20.21; Ti 1.89 11.15 20.23; Ti 1.82 8.11 20.26; Ti 4.45 9.67 20.29"}}, "run_times": ["r²SCAN+rVV10 relaxation of the film's bulk crystal in VASP (12 atoms): 974 s on 32 vCPUs (AMD EPYC).", "r²SCAN+rVV10, PBEsol, LDA, RPBE, TASK band edges of the film's bulk crystal in VASP (12 atoms): 110 s on 32 vCPUs (AMD EPYC).", "HSE06 band edges of the film's bulk crystal in VASP (12 atoms): 2,856 s on 32 vCPUs (AMD EPYC).", "r²SCAN+rVV10 Berry phases and PBEsol optical permittivity of the film's bulk crystal in VASP (12 atoms): 1,084 s on 32 vCPUs (AMD EPYC).", "r²SCAN+rVV10 relaxation of an electrode's bulk crystal in VASP (8 atoms): 752 s on 16 vCPUs (AMD EPYC).", "search for an interface's structure with the learned potential PET-MAD, 4 runs (142 atoms): 758 to 835 s each on 32 vCPUs (AMD EPYC, Intel Xeon).", "first relaxation of a capacitor with the learned potential PET-MAD, 18 runs (178 to 214 atoms): 18 to 47 s each on 8 vCPUs (AMD EPYC, Intel Xeon).", "r²SCAN+rVV10 relaxation of a capacitor in VASP, with steps from PET-MAD, 21 runs (178 to 214 atoms): 2,189 to 11,863 s each on 32 vCPUs (AMD EPYC, Intel Xeon).", "r²SCAN+rVV10 single point of a capacitor in VASP, with Bader charges by critic2, 3 runs (214 atoms): 2,358 to 2,595 s each on 32 vCPUs (AMD EPYC, Intel Xeon).", "PBEsol, LDA, RPBE single points of a capacitor in VASP, 3 runs (214 atoms): 2,857 to 7,944 s each on 32 vCPUs (AMD EPYC, Intel Xeon).", "PBEsol single point of a capacitor in VASP, 3 runs (214 atoms): 3,411 to 5,657 s each on 32 vCPUs (AMD EPYC).", "r²SCAN+rVV10 single point of a capacitor with spin in VASP, 3 runs (214 atoms): 4,504 to 6,131 s each on 32 vCPUs (AMD EPYC, Intel Xeon).", "TASK single point of a capacitor in VASP, 3 runs (214 atoms): 1,863 to 3,242 s each on 32 vCPUs (AMD EPYC).", "r²SCAN+rVV10 band edges and Berry phase of a crystal that repeats the film's middle in VASP, 3 runs (12 atoms): 79 to 93 s each on 32 vCPUs (AMD EPYC, Intel Xeon)."]}